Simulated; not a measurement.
{"formula": "NiCrO4", "space_group": "Cmcm", "property": "phonon spectrum", "method": {"name": "harmonic phonons by finite displacements in r²SCAN+U", "program": "The DFT code for the forces and phonopy 4.13 for the interpolation, with our own scripts for the force constants and sums", "known_error": "In our tests of r²SCAN on magnetic insulators, mostly with a U, the highest optical frequency at Γ, without any longitudinal shift, was typically 1% from the measured one and at worst 35% (17 crystals), and the entropy, which lacks the spins' part, up to 22% too low (4)."}, "notes": ["The force constants are from frozen waves at 10 distinct wavevectors, on a superlattice that is at least 10 Å across.", "The LO–TO splitting is from Born charges and ε∞ found by perturbation theory with PBEsol+U, on the crystal as relaxed in PBEsol+U, with a U of 2.8 eV on Cr and 6.2 eV on Ni, so the longitudinal modes and the highest frequency are less sure than the rest.", "The optical frequencies at Γ are without the shift of the longitudinal modes.", "The sums over the modes are given whether or not the crystal survives to each temperature, and leave out anharmonicity, thermal expansion and the spins' part.", "An instability between the calculated wavevectors could be missed, as could a weak one to a uniform strain.", "The Debye temperature is that of a Debye spectrum with the same mean frequency, and can lie far from the usual one, which rests on the sound waves.", "The dispersion's lines are in the reciprocal axes of the conventional cell, and run from Γ up to the wave that doubles the primitive cell. A point with * is interpolated, which is least sure for the lowest branches, and can make a real mode imaginary. At ζ = 0 the longitudinal modes have their shift for that direction.", "Wavevectors q are in the reciprocal axes of the conventional cell. After ≡ comes the shortest equivalent one.", "The remaining notes are on the crystal's structure and ground state.", "In our tests on oxides of divalent Mn or Ni, the gap in r²SCAN with a U was mostly too narrow, by up to 1.8 eV.", "r²SCAN+U can choose the wrong magnetic order, or give one to a crystal that really has none."], "structure": {"cell": {"a": 5.466, "b": 8.211, "c": 6.175}, "sites": [["Ni", "4a", 0, 0, 0], ["Cr", "4c", 0, 0.3576, 0.25], ["O", "8f", 0, 0.2438, 0.0381], ["O", "8g", 0.2541, 0.4745, 0.25]], "relaxed_in": "r²SCAN+U (U = 2.4 eV on Ni and 1 eV on Cr)", "starting_structure": "a measured one from the Crystallography Open Database"}, "values": {"has_imaginary_modes": false, "highest_frequency_cm-1": 1020, "optical_frequencies_at_gamma_cm-1": [148, 156, 179, 186, 191, 197, 204, 204, 243, 254, 255, 282, 286, 328, 332, 377, 382, 396, 406, 408, 412, 419, 419, 438, 439, 788, 800, 831, 839, 955, 964, 971, 992], "highest_longitudinal_frequency_at_gamma_cm-1": 1020, "frequencies_at_zone_boundary_cm-1": {"q = (0, 0, 1/2)": [95, 95, 101, 101, 119, 119, 193, 193, 223, 223, 241, 241, 246, 246, 270, 270, 343, 343, 387, 387, 387, 387, 413, 413, 413, 413, 451, 451, 794, 794, 834, 834, 964, 964, 1009, 1009], "q = (1/2, 1/2, 0)": [98, 109, 130, 140, 160, 161, 185, 205, 211, 212, 240, 244, 260, 271, 274, 278, 306, 326, 351, 377, 377, 399, 406, 414, 417, 429, 448, 460, 809, 817, 835, 897, 971, 971, 979, 990], "q = (1, 0, 0) ≡ (0, 1, 0)": [107, 108, 151, 153, 155, 169, 180, 188, 197, 205, 226, 233, 241, 253, 270, 272, 282, 330, 351, 378, 381, 388, 395, 414, 429, 441, 444, 486, 801, 812, 858, 863, 976, 977, 981, 1011], "q = (1, 0, 1/2) ≡ (0, 1, 1/2)": [108, 108, 142, 142, 172, 172, 190, 190, 211, 211, 233, 233, 241, 241, 258, 258, 304, 304, 368, 368, 392, 392, 415, 415, 419, 419, 467, 467, 807, 807, 859, 859, 984, 984, 990, 990], "q = (1/2, 1/2, 1/2)": [117, 117, 128, 128, 170, 170, 194, 194, 220, 220, 223, 223, 262, 262, 288, 288, 308, 308, 366, 366, 391, 391, 409, 409, 424, 424, 450, 450, 811, 811, 862, 862, 966, 966, 993, 993]}, "dispersion_cm-1": {"(ζ, 0, 0)": {"ζ = 0": [0, 0, 0, 148, 156, 179, 186, 191, 197, 204, 207, 243, 254, 255, 286, 324, 328, 332, 377, 382, 396, 406, 408, 412, 419, 419, 438, 439, 788, 831, 839, 924, 955, 964, 971, 992], "ζ = 1/2": [102, 107, 130, 155, 161, 167, 179, 189, 194, 228, 229, 259, 264, 265, 275, 290, 306, 307, 357, 367, 388, 391, 415, 417, 422, 426, 433, 465, 811, 818, 835, 906, 966, 973, 983, 984], "ζ = 1": [107, 108, 151, 153, 155, 169, 180, 188, 197, 205, 226, 233, 241, 253, 270, 272, 282, 330, 351, 378, 381, 388, 395, 414, 429, 441, 444, 486, 801, 812, 858, 863, 976, 977, 981, 1011]}, "(0, ζ, 0)": {"ζ = 0": [0, 0, 0, 148, 156, 179, 186, 191, 197, 204, 204, 243, 255, 269, 282, 300, 328, 332, 377, 382, 396, 406, 408, 412, 419, 431, 438, 439, 788, 800, 839, 864, 955, 964, 992, 1020], "ζ = 1/2": [68, 69, 109, 150, 164, 176, 176, 185, 204, 204, 220, 223, 266, 268, 269, 282, 293, 332, 368, 386, 387, 397, 398, 407, 431, 434, 435, 470, 795, 806, 850, 865, 965, 972, 986, 1015], "ζ = 1": [107, 108, 151, 153, 155, 169, 180, 188, 197, 205, 226, 233, 241, 253, 270, 272, 282, 330, 351, 378, 381, 388, 395, 414, 429, 441, 444, 486, 801, 812, 858, 863, 976, 977, 981, 1011]}, "(0, 0, ζ)": {"ζ = 0": [0, 0, 0, 148, 158, 179, 186, 191, 197, 204, 211, 243, 254, 255, 282, 286, 328, 352, 377, 382, 396, 406, 408, 412, 419, 419, 438, 450, 788, 800, 831, 839, 964, 971, 992, 1014], "ζ = 1/4*": [49, 51, 69, 136, 142, 148, 185, 201, 202, 221, 223, 247, 252, 253, 270, 280, 335, 349, 380, 380, 398, 400, 403, 412, 417, 419, 445, 451, 789, 798, 831, 837, 964, 967, 999, 1014], "ζ = 1/2": [95, 95, 101, 101, 119, 119, 193, 193, 223, 223, 241, 241, 246, 246, 270, 270, 343, 343, 387, 387, 387, 387, 413, 413, 413, 413, 451, 451, 794, 794, 834, 834, 964, 964, 1009, 1009]}}, "density_of_states": {"bin_width_cm-1": 100, "percent_of_modes": [3, 19, 23, 16, 17, 0, 0, 1, 10, 10, 1]}, "mean_frequency_cm-1": 419, "mean_frequency_by_element_cm-1": {"Ni": 214, "Cr": 451, "O": 463}, "debye_temperature_of_the_mean_frequency_K": 805, "widest_gap_cm-1": 302, "branch_groups": [{"branches": 28, "range_cm-1": [0, 486], "kinetic_energy_percent": {"O": 64, "Ni": 21, "Cr": 15}}, {"branches": 4, "range_cm-1": [788, 924], "kinetic_energy_percent": {"O": 77, "Cr": 23}}, {"branches": 4, "range_cm-1": [955, 1020], "kinetic_energy_percent": {"O": 74, "Cr": 26}}], "zero_point_energy_meV_per_atom": 78.0, "vibrational_free_energy_meV_per_atom": {"50 K": 78, "100 K": 77, "200 K": 69, "298 K": 55, "600 K": -24, "1000 K": -182}, "vibrational_entropy_J_per_K_mol_atoms": {"50 K": 0.7, "100 K": 3.7, "200 K": 11.0, "298 K": 17.4, "600 K": 31.7, "1000 K": 43.6}, "isochoric_heat_capacity_J_per_K_mol_atoms": {"50 K": 2.0, "100 K": 7.1, "200 K": 14.2, "298 K": 17.8, "600 K": 22.4, "1000 K": 23.9}, "isochoric_specific_heat_at_298_K_J_per_g_K": 0.613, "mean_on_site_force_constant_N_per_m": {"Ni": 183, "Cr": 961, "O": 274}, "rms_displacement_along_one_axis_at_298_K_Å": {"Ni": 0.072, "Cr": 0.067, "O": 0.088}, "rms_displacement_along_one_axis_at_0_K_Å": {"Ni": 0.04, "Cr": 0.037, "O": 0.058}, "rms_displacement_by_axis_at_298_K_Å": {"Ni": {"a": 0.072, "b": 0.074, "c": 0.071}, "Cr": {"a": 0.06, "b": 0.066, "c": 0.073}, "O": {"a": 0.086, "b": 0.088, "c": 0.089}}}, "measured": ["Measured: highest zone-centre phonon 925 cm⁻¹ (powder, infrared absorption)."], "ground_state": {"method": "r²SCAN+U", "program": "dft", "energy_above_hull_meV_per_atom": 0, "magnetic_order": "antiferromagnetic"}, "notes_on_the_results": {"notes": ["The zone's boundary is listed only where a wave doubles the cell. The softest mode there has 37% of its kinetic energy on Ni, 35% on O and 27% on Cr, and moves the atoms mostly along b.", "The forces are those of its calculated antiferromagnetic order at 0 K."]}, "run_times": {"this_property": ["r²SCAN+U single point, 55 runs (spin-polarised): from 32 s (24 atoms, 128 k-points) to 4.6 min (48 atoms, 64 k-points) on 16 vCPUs (AMD EPYC), summing to 2.4 h.", "r²SCAN+U single point, 24 runs (48 atoms, spin-polarised): from 1.7 min to 3.4 min (both of those: 64 k-points) on 16 vCPUs (AMD EPYC), summing to 60 min.", "PBEsol+U single point (24 atoms, 36 k-points, spin-polarised): 15 s on 4 vCPUs (AMD EPYC).", "PBEsol+U single point (24 atoms, 144 k-points, spin-polarised): 16 s on 16 vCPUs (AMD EPYC).", "PBEsol+U relaxation (24 atoms, 36 k-points, spin-polarised, 6 steps): 12 s on 16 vCPUs (AMD EPYC).", "PBEsol+U single point with band energies, 2 runs (24 atoms, 144 k-points, spin-polarised): 12 s (bands at 11 k-points) and 18 s (bands at 73 k-points) on 16 vCPUs (AMD EPYC).", "PBEsol+U DFPT permittivity and Born charges with their ground state (24 atoms, 72 k-points, 288-point k-mesh for the field's response in a reduced basis, spin-polarised): 5.3 min on 16 vCPUs (AMD EPYC).", "phonopy, phonon spectrum and thermal properties from given force constants (12 atoms): 5 s on 4 vCPUs (Intel Xeon).", "phonopy, phonon density of states from given force constants (12 atoms): 3 s on 4 vCPUs (Intel Xeon).", "phonopy, phonon dispersion from given force constants (12 atoms): 2 s on 4 vCPUs (Intel Xeon).", "Together these used 56 vCPU-hours."]}}